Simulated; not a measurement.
{"formula": "Sr6MgZn2", "space_group": "Immm", "property": "plasma frequency and Fermi velocity", "method": {"name": "r²SCAN", "program": "The DFT code and BoltzTraP2 26.3.1", "known_error": "In our tests on 28 metals, its plasma frequencies missed the measured ones by 13% in the median and were mostly too high, most of all in the magnets Fe and FeSn, at 1.7 and 2.6 times the measured."}, "notes": ["BoltzTraP2 interpolated the bands from 2589 irreducible k-points. The sums over the Fermi surface are at 300 K, without spin–orbit coupling. The plasma frequency is Drude's, unscreened. All electrons are taken to have one mean free path λ, which isn't calculated. Correlations that make electrons heavier are left out.", "These are the figures of the magnetic order that is given, and can change much with that order.", "The remaining notes are on the crystal's structure and ground state.", "r²SCAN can give a metal moments that are too large, or that the real one lacks, and can choose the wrong order."], "caution": "The crystal's structure or ground state is in some doubt; see the notes after the results.", "values": {"plasma_frequency_eV": 1.86, "rms_fermi_velocity_1e5_m_per_s": 2.6, "resistivity_times_mean_free_path_1e-16_ohm_m2": 40.5, "lowest_plasma_frequency_eV": 1.6, "highest_plasma_frequency_eV": 2.11, "resistivity_times_mean_free_path_along_best_axis_1e-16_ohm_m2": 32.9, "resistivity_times_mean_free_path_along_worst_axis_1e-16_ohm_m2": 51.5, "spin_polarisation_of_current_percent": 16}, "structure": {"cell": {"a": 10.828, "b": 11.301, "c": 11.927}, "sites": [["Sr", "8l", 0, 0.1904, 0.2441], ["Sr", "8m", 0.3167, 0, 0.3328], ["Sr", "8n", 0.2831, 0.1798, 0], ["Mg", "2a", 0, 0, 0], ["Mg", "2c", 0.5, 0.5, 0], ["Zn", "4g", 0, 0.322, 0], ["Zn", "4j", 0.5, 0, 0.1084]], "relaxed_in": "r²SCAN", "starting_structure": "a calculated one from the Alexandria database"}, "ground_state": {"method": "r²SCAN", "program": "dft", "energy_above_hull_meV_per_atom": 19, "magnetic_order": "ferromagnetic", "kind_of_order_is_decided_in_this_method": false}, "notes_on_the_results": {"notes": ["The plasma frequency is 2.11 eV along a, 1.85 along c and 1.60 along b, with a root mean square of 1.86.", "The resistivity times λ is 32.9 × 10⁻¹⁶ Ω m² along a, 41.2 along c and 51.5 along b, with a harmonic mean of 40.5.", "The mean plasma frequency is 1.42 eV for the majority spin and 1.21 eV for the minority spin, which add in squares. In these sums the two spins have 0.44 and 0.36 states per eV and atom, with root-mean-square velocities of 2.67 and 2.51 × 10⁵ m/s. With one relaxation time, the current's spin polarisation is 16%, in favour of the majority spin.", "The remaining notes are on the crystal's structure and ground state.", "The magnetic order is undecided, since the lowest states are too close to rank with confidence."]}, "run_times": {"this_property": ["r²SCAN single point with band energies, 15 runs (18 atoms, 192 k-points, spin-polarised): from 2.1 min (bands at 24 k-points) to 6.2 min (bands at 647 k-points) on 16 vCPUs, summing to 63 min.", "BoltzTraP2, band interpolation and Boltzmann transport, 6 runs (18 atoms): from 4 s (23 bands, 24 irreducible k-points) to 47 s (24 bands, 2,589 irreducible k-points) on 4 vCPUs, summing to 75 s.", "Together these used 17 vCPU-hours."]}}